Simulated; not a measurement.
{"formula": "Cs2Ag2BaCl6", "space_group": "C2/m", "property": "band gap", "method": {"name": "HSE06, without phonons or spin–orbit coupling, but for the values that name the coupling", "program": "dft"}, "notes": ["Coordinates of k are in the reciprocal axes of the conventional cell."], "structure": {"cell": {"a": 14.325, "b": 7.583, "c": 7.668, "beta": 116.9}, "sites": [["Cs", "4i", 0.2375, 0, 0.6929], ["Ag", "4i", 0.4263, 0, 0.3025], ["Ba", "2a", 0, 0, 0], ["Cl", "4i", 0.2351, 0, 0.1458], ["Cl", "8j", 0.0578, 0.2614, 0.3281]], "relaxed_in": "r²SCAN+rVV10", "starting_structure": "a calculated one from the Alexandria database"}, "values": {"band_gap_eV": 4.44, "gap_type": "indirect", "valence_top_at": "zone-boundary point k = (0, 0, 0.5)", "conduction_bottom_at": "Γ", "least_direct_gap_eV": 4.56, "least_direct_gap_at": "Γ", "band_gap_with_spin_orbit_eV": 4.42}, "ground_state": {"method": "r²SCAN+rVV10", "program": "dft", "energy_above_hull_meV_per_atom": 87, "band_gap_eV": 3.47, "magnetic_order": "none"}, "notes_on_the_results": {"notes": ["The gap with spin–orbit coupling is HSE06's, less the 0.02 eV that the coupling takes from the gap in r²SCAN on this structure."], "on_the_method": {"known_error": "In our tests on ten ionic halides to which it gave 4 to 6 eV, HSE06 was 1.1 to 2.6 eV narrower than the measured band gap."}}, "run_times": {"this_property": ["HSE06 single point with band energies (11 atoms, 16 k-points, bands at 3 k-points): 18 s on 16 vCPUs (Intel Xeon).", "r²SCAN single point, 2 runs (11 atoms): 13 s (3×3×3 k-mesh) and 14 s (120 k-points) on 4 vCPUs.", "r²SCAN single point with band energies (11 atoms, 3×3×3 k-mesh, bands at 81 k-points): 24 s on 16 vCPUs (Intel Xeon).", "r²SCAN single point with band energies (11 atoms, 3×3×3 k-mesh, bands at 10 k-points): 7 s on 4 vCPUs (AMD EPYC).", "r²SCAN+SOC single point with band energies (11 atoms, 3×3×3 k-mesh, with a search for the band edges over many further k-points): 25 s on 16 vCPUs (Intel Xeon).", "Together these used 20 vCPU-minutes.", "Of these, the runs added for a study of the band edges with spin–orbit coupling (methods run: r²SCAN, r²SCAN+SOC) used 15 vCPU-minutes.", "A calculation may also rest on runs that weren't added for it."]}}